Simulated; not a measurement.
{"material": "amorphous Sc₀.₇Ba₀.₃O₀.₈₂N₀.₃₅ on AlGaAs₂", "family": "amorphous insulators on silicon, germanium and other cubic channels", "design": {"channel": "AlGaAs2", "host": "Sc", "guest": "Ba", "share": 0.3, "nitrogen": 0.3}, "what": "one cell of amorphous Sc₀.₇Ba₀.₃O₀.₈₂N₀.₃₅", "formula": "Ba14Sc33N17O38", "method": "Quenched from the melt with the learned potential PET-MAD, which also gave the vibrations, and relaxed with its cell in r²SCAN (our DFT code). The gap with vibrations is from one snapshot, so its difference from the gap at rest is noisy. A gap is at Γ. It passes over one filled level for every 20 anions, and up to as many empty ones that are spread over fewer than ten atoms. Our DFT code is version 0.2.0, and VASP is version 6.6.1, in our patched build r10. PET-MAD gives forces in two ways, as the gradient of its energy and by a quicker direct prediction, which needn't agree with it. This cell was quenched with the gradient, and the glasses in the method's own check against measurements with the direct forces. The optical permittivity is from r²SCAN in VASP.", "check_against_measurements": {"summary": "This method failed its check, against internal photoemission from one group on 12 channels and photoemission from seven groups on silicon. Between channels, a change in the insulator's conduction edge over the channel's valence edge was 0.68 eV off (root mean square), where 0.5 was allowed and predicting no change gives 0.70. A change of insulator was 0.69 eV off for electrons, against 0.64, and 0.87 for holes, against 0.92. Without silica, both were about twice as far off as predicting no change. Against internal photoemission, the conduction edges of insulators other than silica lay 0.5 eV too low on silicon, on average, and 0.5 eV too high on germanium. Barriers for holes were 0.7 eV too high on average, and Al₂O₃'s and HfO₂'s on silicon 0.9 to 2.3 eV too high. Nine of the alloy channels weren't compared, SiGe among them. The channel's gap, which the barrier for electrons subtracts, is unchecked, as are the density, the permittivity and the bonds.", "properties": {}}, "caveats": ["By our own rule, a cell is partly crystallised if its cations' strongest Bragg peak is over half a perfect crystal's. Glassy ones have 0.15 to 0.4 of it, and some lie between.", "The hybrid's gaps of these glasses can miss those of real films by about 2 eV either way. Silica's is 9.9 eV against a measured 8.9 (Afanas'ev and Stesmans, 2000)."], "quench_ps": 13.8, "partly_crystallised": false, "density_g_cm3": 4.245, "optical_permittivity_zz": 4.535, "gap_ev": {"r2scan": 2.499, "hse06": 3.209, "dielectric_dependent_pbe0": 3.728, "dielectric_dependent_pbe0_with_vibrations": 3.43}, "cations": {"Ba": {"anions_around": 5.5, "median_bond_angstrom": 2.736}, "Sc": {"anions_around": 5.242, "median_bond_angstrom": 2.115}}, "largest_force_left_ev_angstrom": 0.021, "structure_from_learned_potential": {"lattice_angstrom": [[11.878, 0.0, 0.0], [0.0, 11.878, 0.0], [0.0, 0.0, 11.878]], "sites_fractional": [["O", 0.0724, 0.1421, 0.4608], ["Ba", 0.0856, 0.2779, 0.7889], ["Sc", 0.4776, 0.8936, 0.8322], ["Ba", 0.0755, 0.4172, 0.1839], ["Sc", 0.7034, 0.5214, 0.0684], ["O", 0.6092, 0.9127, 0.4847], ["Sc", 0.6214, 0.0657, 0.564], ["Ba", 0.4696, 0.7116, 0.1222], ["Ba", 0.8819, 0.0342, 0.0407], ["Sc", 0.3859, 0.6344, 0.4618], ["O", 0.5932, 0.0532, 0.8946], ["N", 0.6363, 0.4004, 0.4134], ["Sc", 0.0449, 0.5363, 0.8892], ["Sc", 0.5881, 0.2707, 0.0388], ["O", 0.0324, 0.3799, 0.9689], ["O", 0.9136, 0.1631, 0.8564], ["O", 0.4296, 0.9073, 0.9962], ["O", 0.599, 0.413, 0.1463], ["Sc", 0.0049, 0.7861, 0.921], ["O", 0.5782, 0.1201, 0.3944], ["Sc", 0.4974, 0.2585, 0.4421], ["Ba", 0.9038, 0.9988, 0.4681], ["O", 0.5618, 0.2498, 0.603], ["O", 0.835, 0.8372, 0.3298], ["N", 0.6233, 0.804, 0.7885], ["Sc", 0.2546, 0.8594, 0.3285], ["O", 0.73, 0.665, 0.1675], ["Sc", 0.8013, 0.5169, 0.7996], ["O", 0.4139, 0.3331, 0.298], ["Sc", 0.9216, 0.6403, 0.1233], ["N", 0.7332, 0.4137, 0.9238], ["O", 0.5065, 0.6218, 0.3273], ["Sc", 0.2784, 0.3763, 0.4224], ["N", 0.6489, 0.5152, 0.7086], ["Sc", 0.9555, 0.005, 0.7865], ["N", 0.8473, 0.8855, 0.8465], ["N", 0.2028, 0.2073, 0.1908], ["Ba", 0.3035, 0.4046, 0.9995], ["Sc", 0.7284, 0.7647, 0.9231], ["Sc", 0.2093, 0.1728, 0.5508], ["N", 0.4131, 0.4549, 0.5062], ["Sc", 0.2719, 0.6624, 0.7773], ["Sc", 0.5062, 0.9638, 0.3511], ["O", 0.6033, 0.6146, 0.96], ["Sc", 0.5545, 0.9963, 0.0591], ["O", 0.9565, 0.2782, 0.2945], ["Ba", 0.1912, 0.8812, 0.6266], ["O", 0.5164, 0.9952, 0.6813], ["O", 0.3848, 0.8628, 0.4573], ["Ba", 0.6993, 0.6723, 0.4084], ["O", 0.0649, 0.9473, 0.9081], ["N", 0.0829, 0.6998, 0.7771], ["Sc", 0.865, 0.3382, 0.0006], ["N", 0.028, 0.6549, 0.2536], ["O", 0.5275, 0.6839, 0.56], ["N", 0.1774, 0.8425, 0.1757], ["O", 0.4952, 0.1497, 0.1208], ["N", 0.4922, 0.3234, 0.9104], ["N", 0.386, 0.7886, 0.7392], ["Ba", 0.7359, 0.2439, 0.7638], ["N", 0.251, 0.6144, 0.6031], ["N", 0.062, 0.6439, 0.0195], ["O", 0.905, 0.8141, 0.1007], ["Sc", 0.1766, 0.6751, 0.1486], ["O", 0.4169, 0.5478, 0.7868], ["Sc", 0.0106, 0.8446, 0.2523], ["Sc", 0.5255, 0.4589, 0.2977], ["Sc", 0.487, 0.8497, 0.5855], ["Sc", 0.0692, 0.1536, 0.2896], ["N", 0.7626, 0.0557, 0.6511], ["O", 0.8537, 0.647, 0.9005], ["Ba", 0.88, 0.7552, 0.6605], ["Sc", 0.0819, 0.5689, 0.6593], ["O", 0.993, 0.6135, 0.5245], ["Ba", 0.4245, 0.1706, 0.7691], ["O", 0.6911, 0.8903, 0.0335], ["Ba", 0.748, 0.259, 0.2777], ["O", 0.7578, 0.2189, 0.0664], ["O", 0.8605, 0.4658, 0.1174], ["Ba", 0.227, 0.0016, 0.0503], ["Sc", 0.5348, 0.6629, 0.7284], ["O", 0.3369, 0.196, 0.4398], ["Sc", 0.5781, 0.4333, 0.571], ["N", 0.951, 0.4649, 0.7357], ["Sc", 0.5615, 0.4699, 0.8627], ["O", 0.3568, 0.0009, 0.2741], ["O", 0.1043, 0.8417, 0.4081], ["O", 0.2283, 0.0993, 0.6973], ["O", 0.1499, 0.4717, 0.3787], ["Sc", 0.3555, 0.1724, 0.2471], ["O", 0.5858, 0.9007, 0.2219], ["O", 0.9866, 0.0196, 0.2358], ["O", 0.3093, 0.5785, 0.0986], ["Sc", 0.7481, 0.8305, 0.1869], ["Sc", 0.3097, 0.4616, 0.6555], ["Ba", 0.984, 0.3815, 0.4885], ["N", 0.1992, 0.3417, 0.5839], ["O", 0.2715, 0.6864, 0.3419], ["Sc", 0.701, 0.9655, 0.7859], ["O", 0.1956, 0.489, 0.8075], ["O", 0.9915, 0.9305, 0.6431], ["Sc", 0.1108, 0.6447, 0.4029]]}, "structure_after_r2scan": {"lattice_angstrom": [[11.628, 0.177, 0.038], [0.177, 11.876, -0.171], [0.038, -0.171, 12.05]], "sites_fractional": [["O", 0.0667, 0.1489, 0.4621], ["Ba", 0.0894, 0.2822, 0.7753], ["Sc", 0.473, 0.8915, 0.8482], ["Ba", 0.0715, 0.4096, 0.1773], ["Sc", 0.7046, 0.5165, 0.0517], ["O", 0.6146, 0.8941, 0.4938], ["Sc", 0.6204, 0.0541, 0.576], ["Ba", 0.4763, 0.7045, 0.1265], ["Ba", 0.8943, 0.0399, 0.0427], ["Sc", 0.3781, 0.6452, 0.4649], ["O", 0.5646, 0.0436, 0.9068], ["N", 0.6403, 0.3844, 0.42], ["Sc", 0.0372, 0.5386, 0.8817], ["Sc", 0.5894, 0.2691, 0.0388], ["O", 0.0416, 0.3807, 0.9575], ["O", 0.9107, 0.1799, 0.8572], ["O", 0.4289, 0.894, 0.012], ["O", 0.6076, 0.4145, 0.1454], ["Sc", 0.0131, 0.793, 0.9157], ["O", 0.5811, 0.1094, 0.4076], ["Sc", 0.5096, 0.2645, 0.4639], ["Ba", 0.9095, 0.9961, 0.4693], ["O", 0.5556, 0.2171, 0.6156], ["O", 0.8362, 0.8434, 0.3227], ["N", 0.6276, 0.8039, 0.8086], ["Sc", 0.2544, 0.8566, 0.3336], ["O", 0.7276, 0.6798, 0.1268], ["Sc", 0.793, 0.5211, 0.7993], ["O", 0.4155, 0.3349, 0.2997], ["Sc", 0.9247, 0.6418, 0.1053], ["N", 0.7302, 0.4019, 0.9095], ["O", 0.5196, 0.6144, 0.3431], ["Sc", 0.28, 0.3805, 0.4171], ["N", 0.6449, 0.5055, 0.7057], ["Sc", 0.9481, 0.013, 0.7864], ["N", 0.8499, 0.8896, 0.8539], ["N", 0.2043, 0.1986, 0.1994], ["Ba", 0.293, 0.4208, 0.9838], ["Sc", 0.7422, 0.776, 0.9375], ["Sc", 0.2113, 0.18, 0.5435], ["N", 0.4146, 0.4563, 0.5059], ["Sc", 0.2639, 0.662, 0.7725], ["Sc", 0.511, 0.9566, 0.3638], ["O", 0.591, 0.6005, 0.9381], ["Sc", 0.5491, 0.995, 0.0718], ["O", 0.9511, 0.2795, 0.2909], ["Ba", 0.1918, 0.8838, 0.6306], ["O", 0.5202, 0.9819, 0.6924], ["O", 0.3841, 0.8395, 0.4702], ["Ba", 0.7098, 0.6974, 0.4031], ["O", 0.0696, 0.9539, 0.9031], ["N", 0.0748, 0.7026, 0.7719], ["Sc", 0.8681, 0.3225, 0.977], ["N", 0.0243, 0.6557, 0.2444], ["O", 0.538, 0.6707, 0.5752], ["N", 0.1815, 0.8424, 0.1809], ["O", 0.5081, 0.1506, 0.1368], ["N", 0.482, 0.3173, 0.9187], ["N", 0.3879, 0.7829, 0.7488], ["Ba", 0.7551, 0.2696, 0.7104], ["N", 0.2476, 0.6199, 0.5991], ["N", 0.0764, 0.6459, 0.0106], ["O", 0.9111, 0.8185, 0.0937], ["Sc", 0.1804, 0.6734, 0.1488], ["O", 0.4083, 0.5406, 0.786], ["Sc", 0.0098, 0.8458, 0.2477], ["Sc", 0.5328, 0.4512, 0.2979], ["Sc", 0.4913, 0.8359, 0.5995], ["Sc", 0.0665, 0.1535, 0.2935], ["N", 0.764, 0.051, 0.6685], ["O", 0.8571, 0.644, 0.906], ["Ba", 0.8663, 0.7648, 0.6653], ["Sc", 0.0744, 0.5708, 0.6517], ["O", 0.9814, 0.6205, 0.5194], ["Ba", 0.4203, 0.165, 0.775], ["O", 0.7035, 0.9186, 0.0422], ["Ba", 0.7426, 0.2343, 0.2738], ["O", 0.7632, 0.2204, 0.0635], ["O", 0.8655, 0.4728, 0.093], ["Ba", 0.228, 0.9993, 0.0604], ["Sc", 0.5371, 0.6584, 0.7593], ["O", 0.3413, 0.2032, 0.4382], ["Sc", 0.5803, 0.4976, 0.5476], ["N", 0.9431, 0.4671, 0.728], ["Sc", 0.5554, 0.4506, 0.8528], ["O", 0.3605, 0.9961, 0.292], ["O", 0.0977, 0.8453, 0.4057], ["O", 0.2265, 0.1039, 0.6852], ["O", 0.1414, 0.4725, 0.3737], ["Sc", 0.3625, 0.172, 0.2586], ["O", 0.586, 0.8902, 0.2295], ["O", 0.9796, 0.0215, 0.2407], ["O", 0.3176, 0.5731, 0.111], ["Sc", 0.7509, 0.8385, 0.1809], ["Sc", 0.31, 0.4637, 0.6488], ["Ba", 0.9748, 0.3861, 0.4795], ["N", 0.1947, 0.3496, 0.5766], ["O", 0.268, 0.6826, 0.3415], ["Sc", 0.6925, 0.9733, 0.8023], ["O", 0.1877, 0.4925, 0.7913], ["O", 0.9888, 0.9334, 0.6472], ["Sc", 0.1008, 0.6448, 0.3964]]}, "run_times": ["r²SCAN and HSE06 on the channel's crystal in our DFT code (8 atoms): 41 s on 16 vCPUs (AMD EPYC).", "melt and quench of the insulator on the channel with PET-MAD, 10 runs (229 atoms): 680 to 1,162 s each on 16 vCPUs (AMD EPYC, Intel Xeon).", "r²SCAN relaxation of the stack in our DFT code, 10 runs (229 atoms): 217 to 605 s each on 16 vCPUs (AMD EPYC, Intel Xeon).", "melt, quench and vibrations of the glass with PET-MAD, on its energy's gradient, 6 runs (102 atoms): 3,028 to 4,503 s each on 4 vCPUs (AMD EPYC).", "r²SCAN relaxation of the glass in our DFT code, 6 runs (102 atoms): 154 to 413 s each on 16 vCPUs (AMD EPYC).", "levels of the glass in our DFT code, once with HSE06 and twice with dielectric-dependent PBE0, 6 runs (102 atoms): 283 to 352 s each on 16 vCPUs (AMD EPYC)."]}